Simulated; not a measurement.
{"formula": "SrBiAuSe3", "space_group": "P2_1/m", "property": "relaxed structure and formation energy", "method": {"name": "r²SCAN+rVV10", "program": "dft"}, "notes": ["The values with spin–orbit coupling rest on a further run, with no atom moved. All the others leave it out. In our tests on four compounds of Pb, formation energies lay 0.12 eV per atom below measured enthalpies on average without the coupling, and 0.03 below with it.", "The hull is built from a list of measured and predicted phases of these elements, in the same method. Most of those were relaxed by a learned potential and then loosely by DFT, which in a few left the potential's cell as it was.", "In our tests the cohesive energies of 22 transition metals missed by 0.4 eV per atom on average, and a compound carries its elements' errors in proportion.", "Without spin–orbit coupling, which lowers free atoms of Tl, Pb, Bi and Po, the cohesive energy is too high.", "A label such as Se1 counts that element's sites, in the structure's order.", "Our list of phases has no other structure of this formula, so none was compared."], "caution": "Some of these results are doubtful; see the notes after them.", "structure": {"cell": {"a": 8.327, "b": 4.065, "c": 10.296, "beta": 116.72}, "sites": [["Sr", "2e", 0.2655, 0.25, 0.2471], ["Bi", "2e", 0.7377, 0.25, 0.1586], ["Au", "2e", 0.1091, 0.25, 0.5021], ["Se", "2e", 0.0604, 0.25, 0.8937], ["Se", "2e", 0.5398, 0.25, 0.8624], ["Se", "2e", 0.6948, 0.25, 0.4924]], "relaxed_in": "r²SCAN+rVV10", "before_relaxation": {"source": "a calculated one from the Alexandria database", "space_group": "P2_1/m", "cell": {"a": 8.602, "b": 4.235, "c": 9.367, "beta": 102.05}, "sites": [["Sr", "2e", 0.1786, 0.25, 0.2454], ["Bi", "2e", 0.67, 0.25, 0.1615], ["Au", "2e", 0.0975, 0.25, 0.5767], ["Se", "2e", 0.0977, 0.25, 0.876], ["Se", "2e", 0.5757, 0.25, 0.8443], ["Se", "2e", 0.7371, 0.25, 0.4907]]}}, "values": {"formation_energy_eV_per_atom": -0.929, "energy_above_hull_meV_per_atom": 68, "cohesive_energy_eV_per_atom": 3.66, "band_gap_eV": 0.0, "states_at_fermi_level_per_eV_per_atom": null, "unenhanced_sommerfeld_coefficient_mJ_per_K2_per_mol_of_atoms": null, "density_g_per_cm3": 7.79, "volume_Å3_per_atom": 25.94, "magnetic_order": "none", "formation_energy_with_spin_orbit_eV_per_atom": -0.883, "band_gap_with_spin_orbit_eV": 0.0, "states_at_fermi_level_with_spin_orbit_per_eV_per_atom": null, "dimensions_of_bonding": 3, "is_polar": false, "nearest_neighbours_Å": {"Au–Se": 2.59, "Bi–Se": 2.74, "Sr–Se": 3.11}, "neighbours": {"Sr": "8 Se at 3.11 to 3.32 Å", "Bi": "5 Se (1 at 2.74, 2 at 2.84 and 2 at 3.01 Å) and 1 Au at 3.50 Å [1 more Se at 3.61 Å]", "Au": "2 Se at 2.59 Å, 2 Au at 2.71 Å, 1 Sr at 3.42 Å and 1 Bi at 3.50 Å [1 more Se at 3.41 Å]", "Se1": "2 Bi at 2.84 Å (91° apart) and 3 Sr (2 at 3.17 and 1 at 3.25 Å)", "Se2": "3 Bi (1 at 2.74 and 2 at 3.01 Å) and 2 Sr at 3.11 Å", "Se3": "2 Au at 2.59 Å (103° apart) and 3 Sr (2 at 3.26 and 1 at 3.32 Å)"}, "lowest_mixture_of_other_formulas": [{"formula": "Sr4Bi6Se13", "space_group": "P2_1/m", "share_of_atoms": 0.639, "formation_energy_eV_per_atom": -1.122, "structure_is_from": "the Materials Project"}, {"formula": "AuSe", "space_group": "C2/m", "share_of_atoms": 0.167, "formation_energy_eV_per_atom": -0.088, "structure_is_from": "the Materials Project"}, {"formula": "SrSe", "space_group": "Fm-3m", "share_of_atoms": 0.111, "formation_energy_eV_per_atom": -2.388, "structure_is_from": "the Materials Project"}, {"formula": "Au", "share_of_atoms": 0.083}], "energy_above_that_mixture_meV_per_atom": 68}, "notes_on_the_results": {"notes": ["DFT reaches this structure both by itself and after a learned potential has taken the relaxation's first steps. No distortion of lower symmetry was looked for, except any that an order of spins or orbitals brings, so the crystal may be unstable against one.", "The crystal's relaxation moved far from the starting structure.", "Through its 8 Se, Sr shares faces with 2 Sr, edges with 4 Sr and 4 Bi, and corners with 4 Bi. Through its 5 Se, Bi shares edges with 4 Sr and 4 Bi, and corners with 4 Sr. That count leaves out Au.", "The formation energy is relative to fcc Sr (ferromagnetic in r²SCAN+rVV10, unlike the real metal; the moments lower that metal by about 8 meV per Sr atom), rhombohedral Bi, fcc Au and trigonal Se.", "No lower state came from starting with parallel spins.", "It has no gap, as the valence and conduction bands overlap, by at least 0.40 eV.", "With spin–orbit coupling it has no gap, as the valence and conduction bands overlap by at least 0.34 eV. Without it there is none, as they overlap by at least 0.40 eV. The two overlaps come from different k-points, so a change in them needn't all be the coupling's.", "No value is given for the states at the Fermi level or the Sommerfeld coefficient, since the k-mesh may be too coarse for them."], "on_the_method": {"known_error": "On compounds with a large volume per atom in our tests, it missed measured formation enthalpies by 0.06 eV per atom and volumes by 1.7% on average. Its competing phases and elements may have used any of our builds. Put on one zero, their energies agreed within 0.13 meV per atom in nine of ten, but about one magnetic run in fifty ended in another state."}}, "run_times": {"relaxation_and_ground_state": ["The learned potential PET-MAD, first guess at the structure, which DFT may not use (12 atoms): 18 s on 4 vCPUs (AMD EPYC).", "r²SCAN+rVV10 single point, 2 runs (12 atoms, 30 k-points, spin-polarised): 19 to 24 s each on 4 vCPUs (AMD EPYC).", "r²SCAN+rVV10 single point, 4 runs (12 atoms): from 9 s (120 k-points, light settings) to 18 s (280 k-points) on 16 vCPUs (AMD EPYC), summing to 54 s.", "r²SCAN+rVV10 relaxation, 4 runs (12 atoms): from 10 s (48 k-points, 4 steps) to 31 s (120 k-points, 10 steps) on 16 vCPUs (AMD EPYC), summing to 74 s.", "r²SCAN+rVV10 single point with band energies, 3 runs (12 atoms, 144 k-points): from 12 s (bands at 37 k-points) to 21 s (bands at 218 k-points) on 16 vCPUs (AMD EPYC), summing to 47 s.", "r²SCAN+rVV10 single point with density of states (12 atoms, 70 k-points, 560-point k-mesh for the density of states): 13 s on 16 vCPUs (AMD EPYC).", "r²SCAN+rVV10+SOC single point with density of states (12 atoms, 70 k-points, 560-point k-mesh for the density of states): 61 s on 16 vCPUs (AMD EPYC).", "r²SCAN+rVV10+SOC single point with band energies (12 atoms, 70 k-points, bands at 15 k-points): 24 s on 16 vCPUs (AMD EPYC).", "Together these used 77 vCPU-minutes."]}}